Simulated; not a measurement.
{"reaction": "NbMe5 → NbMe4 + Me", "what": "Loss of Me from pentamethylniobium as a radical, in the gas", "ligands": {"Me": "methyl"}, "about": "Each species is calculated as one uncharged molecule in vacuum, in its lowest form found, whatever its form in a real solid, liquid or vapour. Molecules are chosen to fill series, and some have never been made.", "series": ["Loss of Me from MMe5 as a radical, in the gas", "Loss of X from NbX5 as a radical, in the gas", "Loss of Me from NbMeZ4 as a radical, in the gas"], "method": {"program": "The DFT code, in Gaussian basis sets, with all electrons and scalar relativity (X2C).", "structures": "Shapes, conformers and spins were searched with the learned potential OrbMol-v2. The lowest few of each spin were then relaxed in PBE0-D3(BJ), which also gave the harmonic vibrations. That used x2c-TZVPPall on C and H, and the energies' basis on other atoms.", "energies": "Single points on those structures, each with a search for lower electronic states, in x2c-TZVPPall (quadruple zeta from K on) with added diffuse functions, and with no counterpoise correction. Open shells are unrestricted, and so is a singlet where that lowers it. Each species has the spin that is lowest in ωB97M-V, which is the main method. ωB97M(2) is a double hybrid. Its second-order term can fail badly for a partly filled d shell, above all in the first row.", "CCSD(T)": "On restricted Hartree–Fock orbitals, in x2c-TZVPPall, plus MP2's change on going to x2c-QZVPPall with added diffuse functions. Hf to Hg instead have cc-pwCVTZ-PP and cc-pwCVQZ-PP, with core potentials. The valence is correlated, with any shells just under it, and the rest is frozen. It isn't extrapolated to a complete basis.", "thermal_terms": "An ideal gas at 1 bar, of rigid rotors with PBE0-D3(BJ)'s unscaled harmonic vibrations. The entropy of modes under about 100 cm⁻¹ is damped by Grimme's formula. Only one conformer counts, so entropies and free energies of floppy molecules are rough. All the methods share these terms, and the spin–orbit shift.", "charges_and_bond_orders": "Intrinsic charges and spin populations come from the DFT code's own form of intrinsic atomic orbitals, and bond orders are Wiberg–Mayer indices in similar orbitals.", "spin_orbit_coupling": "Its shift is that of self-consistent two-component PBE0, in a triple-zeta basis with spin–orbit core potentials on heavy atoms. A light degenerate radical has its first-order lowering instead, and a free F, Cl or Br atom has its hydride's shift plus that lowering (an atom's from the DFT code's built-in PBE atom)."}, "check_against_measurements": "This reaction counts as unchecked, as the check had too few cases like it. On 30 measured transition metals' bond enthalpies (nearly all to F, Cl or methyl, and none of them to Zr or Hf), ωB97M-V is off by a mean of 18 kJ/mol (4.8%), and passes the marks that were set beforehand.", "check_of_the_search": "Of 139 random reactions that were searched again, with 2.5 times the effort and other random starts, 0 of 263 species and 2 of 32 saddles came out over 4 kJ/mol lower. The largest fall in a barrier was 41 kJ/mol (13%). The reaction enthalpies moved by a mean of 0.1 kJ/mol (0.04%). That leaves out 1 whose repeat hadn't ended.", "products_less_reactants": {"enthalpy_at_298_K_kJ_per_mol": {"ωB97M-V": 187.3, "PBE0-D3(BJ)": 186.3, "r²SCAN-D4": 185.2, "ωB97M(2)": 198.4, "CCSD(T)": 198.4}, "agreement": "The 5 values agree on its sign. They span 13 kJ/mol, or 7% of ωB97M-V's.", "its_parts_kJ_per_mol": {"ωB97M-V electronic energy": 204.3, "spin–orbit shift": 0.0, "PBE0-D3(BJ) zero-point energy": -23.7, "heating to 298 K": 6.7}, "PBE0-D3(BJ)_entropy_at_298_K_J_per_mol_K": 170, "ωB97M-V_Gibbs_energy_at_1_bar_kJ_per_mol": {"298 K": 137, "500 K": 102, "700 K": 67}, "D3(BJ)_dispersion's_part_of_PBE0's_value_kJ_per_mol": 12.8}, "the_broken_bond_in_PBE0-D3(BJ)": {"ligand": "Me", "distances_Å": {"Nb–C": 2.163}, "bond_order": 0.9, "relaxed_force_constant_N_per_m": 179, "ligand's_intrinsic_charge_e": -0.28, "ligand's_Bader_charge_e": -0.42, "electronic_energy_to_part_the_unrelaxed_fragments_kJ_per_mol": 293, "their_relaxation_afterwards_kJ_per_mol": {"the rest": -56, "the ligand": -34}}, "ceilings_on_the_rate": {"method": "A rough ceiling, as no path was searched: the equilibrium constant, times the rate at which the two products would rejoin if every collision of hard spheres 5 Å across did so, and at most kT/h. A barrier to rejoining, a change of spin or the need to line up makes the real rate lower, perhaps by powers of ten. It's the forward rate alone, in the high-pressure limit, so a small molecule at a reactor's pressure can be far slower, and a surface far faster. The rates aren't checked against measurements, and an error of 10 kJ/mol changes one 8-fold at 300 °C. The methods share their entropies, whose error can be tenfold too, and isn't in the spread.", "200 °C": {"log10_of_the_rate_per_s": {"ωB97M-V": -1.8, "PBE0-D3(BJ)": -1.6, "r²SCAN-D4": -1.5, "ωB97M(2)": -3.0, "CCSD(T)": -3.0}, "spread_across_methods_in_powers_of_ten": 1.5, "in_ωB97M-V": {"set_by": "the products' parting", "ΔH_kJ_per_mol": 188, "log10_of_the_prefactor_of_exp(−ΔH/RT)_per_s": 19.0}}, "300 °C": {"log10_of_the_rate_per_s": {"ωB97M-V": 1.8, "PBE0-D3(BJ)": 1.9, "r²SCAN-D4": 2.0, "ωB97M(2)": 0.8, "CCSD(T)": 0.8}, "spread_across_methods_in_powers_of_ten": 1.2, "in_ωB97M-V": {"set_by": "the products' parting", "ΔH_kJ_per_mol": 188, "log10_of_the_prefactor_of_exp(−ΔH/RT)_per_s": 18.9}}, "400 °C": {"log10_of_the_rate_per_s": {"ωB97M-V": 4.3, "PBE0-D3(BJ)": 4.4, "r²SCAN-D4": 4.5, "ωB97M(2)": 3.5, "CCSD(T)": 3.5}, "spread_across_methods_in_powers_of_ten": 1.0, "in_ωB97M-V": {"set_by": "the products' parting", "ΔH_kJ_per_mol": 187, "log10_of_the_prefactor_of_exp(−ΔH/RT)_per_s": 18.8}}}, "species": [{"species": "NbMe5", "name": "pentamethylniobium", "formula": "C5H15Nb", "spin": "singlet", "starts_relaxed": {"by the learned potential": 16, "by DFT, until clearly higher": 1}, "in_PBE0-D3(BJ)": {"bonds_to_the_centre": [{"ligand": "Me", "count": 4, "distances_Å": {"Nb–C": 2.163}, "bond_order": 0.9, "relaxed_force_constant_N_per_m": 179, "ligand's_intrinsic_charge_e": -0.28}, {"ligand": "Me", "count": 1, "distances_Å": {"Nb–C": 2.141}, "bond_order": 0.91, "relaxed_force_constant_N_per_m": 210, "ligand's_intrinsic_charge_e": -0.34}], "angles_degrees": {"C–Nb–C": [81, 113, 114, 133]}, "centre's_charge_e": {"intrinsic": 1.47, "Bader": 2.15}, "dipole_moment_D": 1.15, "highest_filled_level_eV": -7.17, "orbital_gap_eV": 5.36, "zero_point_energy_kJ_per_mol": 459.0, "entropy_at_298_K_J_per_mol_K": 450, "strongest_harmonic_infrared_bands_[cm⁻¹,km/mol]": [[497, 64], [529, 75], [578, 48], [654, 45], [3098, 80]], "atoms_Å": "Nb 0.000 0.000 0.000; C 0.203 1.334 1.691; H 1.205 1.740 1.840; H -0.104 0.811 2.602; H -0.487 2.169 1.525; C -2.019 -0.625 -0.343; H -2.050 -1.587 -0.868; H -2.559 0.109 -0.952; H -2.558 -0.740 0.605; C 0.541 1.809 -1.055; H 0.325 1.642 -2.117; H -0.087 2.634 -0.703; H 1.588 2.100 -0.958; C 1.414 -0.840 -1.405; H 2.459 -0.597 -1.208; H 1.300 -1.930 -1.376; H 1.157 -0.496 -2.412; C 1.075 -1.313 1.342; H 0.482 -1.392 2.261; H 1.141 -2.308 0.891; H 2.080 -0.982 1.607"}}, {"species": "NbMe4", "name": "tetramethylniobium", "formula": "C4H12Nb", "spin": "doublet", "⟨S²⟩_in_ωB97M-V": 0.754, "starts_relaxed": {"by the learned potential": 16, "by DFT, until clearly higher": 1}, "in_PBE0-D3(BJ)": {"bonds_to_the_centre": [{"ligand": "Me", "count": 4, "distances_Å": {"Nb–C": 2.141}, "bond_order": 0.92, "relaxed_force_constant_N_per_m": 199, "ligand's_intrinsic_charge_e": -0.34}], "angles_degrees": {"C–Nb–C": [106, 111]}, "centre's_charge_e": {"intrinsic": 1.34, "Bader": 1.94}, "centre's_intrinsic_spin_population": 1.02, "dipole_moment_D": 0.01, "highest_filled_level_eV": -4.82, "orbital_gap_eV": 3.0, "zero_point_energy_kJ_per_mol": 357.0, "entropy_at_298_K_J_per_mol_K": 425, "strongest_harmonic_infrared_bands_[cm⁻¹,km/mol]": [[520, 83], [589, 217], [1170, 39], [3073, 47], [3095, 33]], "atoms_Å": "Nb 0.000 0.000 0.000; C -0.007 -1.095 1.840; H -0.338 -2.134 1.741; H 0.949 -1.082 2.374; H -0.744 -0.570 2.466; C 1.421 -0.984 -1.264; H 2.447 -0.965 -0.882; H 1.402 -0.400 -2.196; H 1.161 -2.018 -1.515; C -1.946 0.030 -0.889; H -2.726 0.452 -0.247; H -1.990 0.528 -1.864; H -2.184 -1.033 -1.048; C 0.530 2.050 0.316; H -0.120 2.580 1.019; H 1.535 2.001 0.762; H 0.606 2.641 -0.604"}}, {"species": "Me", "name": "methyl radical", "formula": "CH3", "smiles": "[CH3]", "spin": "doublet", "⟨S²⟩_in_ωB97M-V": 0.753}], "run_times": ["search over shapes, conformers and spins, with the learned potential OrbMol-v2, 3 runs (4 to 21 atoms): 14 to 62 s each on 4 vCPUs (AMD EPYC).", "PBE0-D3(BJ) relaxations and vibrations, in the DFT code, 2 runs (17 to 21 atoms): 243 to 288 s each on 8 vCPUs (AMD EPYC).", "single points in four functionals, with PBE0's charges and bond orders, in the DFT code, 2 runs (17 to 21 atoms): 150 to 216 s each on 8 vCPUs (AMD EPYC).", "PBE0-D3(BJ) relaxations and vibrations, in the DFT code (4 atoms): 14 s on 4 vCPUs (Intel Xeon).", "single points in four functionals, with PBE0's charges and bond orders, in the DFT code (4 atoms): 15 s on 4 vCPUs (AMD EPYC).", "PBE0 single points without and with spin–orbit coupling, in the DFT code (21 atoms): 11 s on 8 vCPUs (AMD EPYC).", "CCSD(T) in a triple-zeta basis, and MP2 in a quadruple-zeta one, in the DFT code, 2 runs (17 to 21 atoms): 451 to 1,451 s each on 16 vCPUs (AMD EPYC).", "PBE0 single points without and with spin–orbit coupling, in the DFT code, 2 runs (4 to 17 atoms): 3 to 207 s each on 4 vCPUs (AMD EPYC).", "CCSD(T) in a triple-zeta basis, and MP2 in a quadruple-zeta one, in the DFT code (4 atoms): 4 s on 4 vCPUs (AMD EPYC).", "PBE0-D3(BJ) single points of the two unrelaxed fragments, in the DFT code (17 atoms): 21 s on 4 vCPUs (AMD EPYC)."]}